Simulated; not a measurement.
{"formula": "K4Pu3ZrTe8", "space_group": "R-3m", "property": "relaxed structure and formation energy", "method": {"name": "r²SCAN+rVV10", "program": "dft", "known_error": "On compounds of Pa to Cm in our tests, with or without rVV10, it missed over 50 measured formation enthalpies by 0.07 to 0.08 eV per atom and 147 volumes by 2.2% on average."}, "notes": ["A learned potential took the relaxation's first steps, and DFT finished it. No distortion of lower symmetry was looked for, except any that an order of spins or orbitals brings, so the crystal may be unstable against one.", "The values with spin–orbit coupling rest on a further run, with no atom moved and the spins started along c. All the others leave it out. With Pa to Cm we haven't tested the coupling's effect on the formation energy against measurement, and it can differ much between functionals and between programs.", "The hull is built from a list of measured and predicted phases of these elements, in the same method. Most of those were relaxed by a learned potential and then loosely by DFT, which in a few left the potential's cell as it was.", "In our tests the cohesive energies of 22 transition metals missed by 0.4 eV per atom on average, and a compound carries its elements' errors in proportion.", "In our tests the cohesive energies of Th to Cm missed by up to 1 eV per atom.", "The density takes Pu's mass number as 244.", "The states at the Fermi level are averaged over about 0.1 eV.", "A label such as K1 counts that element's sites, in the structure's order.", "The formation energy is relative to bcc K, distorted δ-Pu (not its usual form, antiferromagnetic in r²SCAN+rVV10, unlike the real metal), ω-Zr (lower in r²SCAN+rVV10 than its usual form) and trigonal Te.", "Our list of phases has no other structure of this formula, so none was compared.", "A partly filled 5f shell has several states in r²SCAN, and a calculation can end in one that is up to 0.1 eV per atom above the lowest, with another gap and another ranking of the magnetic orders. In our tests, r²SCAN's volumes for metals with moments on plutonium ran from 6% too small to 10% too large.", "The moments on plutonium are the spins alone, without the orbital moment, which opposes the spin and is usually as large or larger. The real moments on plutonium, and their order, may be quite different, and in many such metals they vanish. With five 5f electrons plutonium's real moment is about 1 μB at most, and with six it is zero, so a larger spin here doesn't mean a larger real moment.", "Plutonium has no stable isotope, so this crystal is radioactive.", "r²SCAN+rVV10 can give a metal moments that are too large, or that the real one lacks, and can choose the wrong order."], "caution": "Some of these results are doubtful; see the notes after them.", "values": {"formation_energy_eV_per_atom": -1.383, "energy_above_hull_meV_per_atom": 5, "cohesive_energy_eV_per_atom": 3.93, "band_gap_eV": 0.0, "states_at_fermi_level_per_eV_per_atom": 0.59, "unenhanced_sommerfeld_coefficient_mJ_per_K2_per_mol_of_atoms": 1.39, "density_g_per_cm3": 5.86, "volume_Å3_per_atom": 35.44, "magnetic_order": "ferromagnetic", "kind_of_order_is_decided_in_this_method": false, "net_moment_μB_per_formula_unit": 16.0, "formation_energy_with_spin_orbit_eV_per_atom": -1.355, "band_gap_with_spin_orbit_eV": 0.0, "states_at_fermi_level_with_spin_orbit_per_eV_per_atom": 0.56, "dimensions_of_bonding": 3, "is_polar": false, "nearest_neighbours_Å": {"Zr–Te": 2.97, "Pu–Te": 3.15, "K–Te": 3.45}, "neighbours": {"K1": "6 Te at 3.62 Å [KTe₆ octahedron, angles 82 to 98°]", "K2": "6 Te at 3.45 Å [KTe₆ octahedron, angles 76 to 104°]", "Pu": "6 Te (2 at 3.15 and 4 at 3.17 Å) [PuTe₆ octahedron, angles 82 to 98°]", "Zr": "6 Te at 2.97 Å [ZrTe₆ octahedron]", "Te1": "3 Pu at 3.15 Å and 3 K at 3.45 Å", "Te2": "1 Zr at 2.97 Å, 2 Pu at 3.17 Å and 3 K (2 at 3.45 and 1 at 3.62 Å)"}, "lowest_mixture_of_other_formulas": [{"formula": "KPuTe2", "space_group": "R-3m", "share_of_atoms": 0.75, "formation_energy_eV_per_atom": -1.457, "structure_is_from": "Alexandria"}, {"formula": "K2ZrTe3", "space_group": "P2_1/m", "share_of_atoms": 0.188, "formation_energy_eV_per_atom": -1.216, "structure_is_from": "OQMD"}, {"formula": "ZrTe", "space_group": "P-6m2", "share_of_atoms": 0.062, "formation_energy_eV_per_atom": -1.074, "structure_is_from": "the Materials Project"}], "energy_above_that_mixture_meV_per_atom": 5}, "structure": {"cell": {"a": 9.011, "c": 24.192}, "sites": [["K", "3a", 0, 0, 0], ["K", "9e", 0.5, 0, 0], ["Pu", "9d", 0.5, 0, 0.5], ["Zr", "3b", 0, 0, 0.5], ["Te", "6c", 0, 0, 0.2399], ["Te", "18h", 0.1568, 0.8432, 0.5696]], "relaxed_in": "r²SCAN+rVV10", "before_relaxation": {"source": "a calculated one from the Alexandria database", "space_group": "R-3m", "cell": {"a": 8.982, "c": 24.677}, "sites": [["K", "3a", 0, 0, 0], ["K", "9e", 0.5, 0, 0], ["Pu", "9d", 0.5, 0, 0.5], ["Zr", "3b", 0, 0, 0.5], ["Te", "6c", 0, 0, 0.2375], ["Te", "18h", 0.1584, 0.8416, 0.5686]]}}, "notes_on_the_results": {"notes": ["Through its 6 Te, Pu shares edges with 4 Pu and 2 Zr. Through its 6 Te, Zr shares edges with 6 Pu. That count leaves out K.", "The magnetic order is undecided, since the lowest states are too close to rank with confidence.", "Its Fermi level lies about 0.1 eV above a gap of about 0.4 eV, with 1 electron between them for every 16 atoms. DFT can miss strong correlation in the 5f bands of plutonium, so the real states at the Fermi level may be quite different."]}, "run_times": {"relaxation_and_ground_state": ["The learned potential PET-OMat, first guess at the structure, which DFT may not use (16 atoms): 7 s on 4 vCPUs (Intel Xeon).", "r²SCAN+rVV10 single point (16 atoms, 16 k-points, spin-polarised): 14 min on 4 vCPUs (Intel Xeon).", "r²SCAN+rVV10 single point, 7 runs (spin-polarised, light settings): from 74 s to 13 min (both of those: 16 atoms, 108 k-points) on 16 vCPUs (Intel Xeon), summing to 39 min.", "r²SCAN+rVV10 single point (64 atoms, 64 k-points, spin-polarised, light settings): 28 min on 32 vCPUs (Intel Xeon).", "r²SCAN+rVV10 relaxation, 4 runs (spin-polarised): from 11 min (16 atoms, 432 k-points, 2 steps) to 47 min (32 atoms, 256 k-points, 5 steps) on 16 vCPUs, summing to 89 min.", "r²SCAN+rVV10 single point with band energies, 2 runs (16 atoms, 8×8×8 k-mesh, spin-polarised): 3.4 min (bands at 3 k-points) and 4.4 min (bands at 60 k-points) on 16 vCPUs.", "r²SCAN+rVV10 single point with density of states (16 atoms, 50 k-points, 400-point k-mesh for the density of states, spin-polarised): 2.0 min on 16 vCPUs (Intel Xeon).", "r²SCAN+rVV10+SOC single point with density of states (16 atoms, 50 k-points, 400-point k-mesh for the density of states): 68 min on 16 vCPUs (Intel Xeon).", "Together these used 71 vCPU-hours."]}}